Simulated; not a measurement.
{"subject": "A step of wet etching: the Si–Si bond of Si(SiH₃)(OH)₂–SiH₃, attacked in water by F⁻, with no further water molecules", "context": "The cluster is a free molecule that stands for one site of silicon, with no lattice to hold it. The etchant is met in ammonium fluoride and buffered HF. Clusters and etchants are crossed systematically, so this needn't be a workable etch, and one step's rate isn't a film's etch rate.", "cluster_smiles": "O[Si:1](O)([SiH3])[SiH3:2]", "etchant_smiles": "[F-:3]", "numbered_atoms": "1 is the centre, 2 leaves it, and 3 or an atom like it attacks. Protons on N, O, S and halogens are free to move, so the names are of the starting forms.", "total_charge": -1, "method": {"search": "A learned potential (OrbMol-v2), with a correction for the solvent that we fitted to DFT, searched at random for the complexes, intermediates and saddles, with protons passing directly or by way of the other molecules. It kept only paths on which the named etchant breaks the named bond, though a water may bind the centre too, and which leave the cluster's other bonds whole. So an attack by another of the molecules, on another bond or on a capping group may be faster. Most of that search ran on a quicker network that we taught to copy the potential, which then refined the lowest. All structures are closed shells, so no path by way of radicals, or of the solid's own electrons and holes, was searched.", "structures_and_vibrations": "B3LYP-D4 in PySCF, in a C-PCM continuum of water with SMD's radii (but at least 2 Å for metals), then converged the lowest candidates, followed each saddle downhill to both its ends by relaxations in short steps, and gave the vibrations, by differences of its forces. Its basis is def2-SVP on H to F, and def2-TZVP on heavier atoms without the main groups' f functions, with diffuse functions on N, chalcogens and halogens. Every structure, vibration and energy here is from DFT or beyond. ", "energies": "Final energies are single points by PySCF, in the def2-TZVPD basis with density fitting, in SMD's continuum of water at 25 °C, with SMD18's radii for Br and I and at least 2 Å for each metal. Elements past Kr have def2's scalar-relativistic core potentials, and there is no other relativity, no spin–orbit coupling and no counterpoise correction. The second continuum is C-PCM, with 1.2 times the van der Waals radii (1.32 Å for H, and at least 2.4 Å for metals) and no surface tensions. The values in a vacuum are on the same structures. There most ions with two or more negative charges don't bind their last electrons, which only the basis holds in. CCSD(T) is a composite estimate of its basis limit in a vacuum, with ωB97M-V's solvation energy added: Hartree–Fock in quadruple zeta, MP2's correlation extrapolated from triple and quadruple zeta (both by PySCF), and Psi4's DLPNO-CCSD(T) less its local MP2 in triple zeta, with its normal cut-offs, but for a tight one on pairs and looser ones on triples. The bases are jun-cc-pV(n+d)Z for H, B to F and Al to Cl, cc-pwCVnZ for the d block, and aug-cc-pwCVnZ less its highest diffuse shell for the heavier p block, with core potentials from Cu on. The d block's outer cores and the heavier p block's d shells are correlated, and other cores are frozen. On 14 small reactions of ours, the local approximation was 0.014 eV (0.6% of their mean size) from canonical CCSD(T) on average, and at most 0.04 eV (3%), and bound every complex a little too weakly.", "charges_and_bond_orders": "Charges, Wiberg's bond orders (both in intrinsic atomic orbitals) and frontier levels are ωB97M-V's in SMD. Atoms are numbered by their lines in that point's own structure, and angles are in degrees.", "free_energies": "A free energy adds to each method's energy the zero-point and thermal terms of a rigid rotor and harmonic oscillator, with Grimme's free-rotor entropy for soft modes, at 1 mol/L. Each state is the lowest arrangement that was found for it, with no symmetry number or entropy of conformers, so values are for one bond. Changes of conformer and of hydrogen bonds, the moves of protons away from an intermediate's centre or within the reactants' and products' complexes, and a metal's uptake of water are all taken to be fast.", "barriers_and_rates": "The barrier is the largest rise in free energy along the path, from the separate reactants, their complex, or any intermediate that is reached before that rise's top. B3LYP-D4, with estimated thermal terms, judges which minima off the path are so reached. But where such a minimum seemed deep enough to raise the barrier, and its way in lay within about 30 kJ/mol of that top, ωB97M-V at 25 °C settles it for all methods. Every method's barrier is along the path that is lowest by ωB97M-V, which needn't be its own lowest. Rates are Eyring's, with no tunnelling or recrossing. The continuum is that of pure water at 25 °C at every temperature, which is a rough stand-in for a hot or concentrated bath, and its own entropy is counted in the energy. Bringing molecules together costs a gas's entropy here, so a barrier from the separate reactants probably grows too fast with temperature, by roughly 15 kJ/mol in 100 K, and these rates give no reliable activation energy."}, "known_errors": "These calculations missed their check against measurements, in every method. On 31 measured rates of molecules in water, ωB97M-V's barriers are 13 kJ/mol (17%) off on average, which is over a hundredfold in rate. It orders 49 of 53 clearly different pairs of molecules' rates rightly, but its differences are about as far off as the measured ones are large. Against 19 etch rates of Si, Ge and their compounds, each taken as one site's barrier, it's 27 kJ/mol (30%) off, and orders only 16 of 21 clear pairs rightly, so it doesn't predict selectivities. Its 22 activation energies are 30 kJ/mol (51%) too low on average. No molecule tested an oxidation, fluoride's attack on Si, or any bond of Si or Ge but Si–O, and nothing tested HfO₂, ZrO₂, a low-k film or any III–V compound but AlN. For Si–Si and Si–H bonds, ωB97M-V's barriers are 4 kJ/mol (5%) off on average against five etch rates of silicon, in baths with no oxidant. The continuum alone hydrates a small ion too weakly, so with few waters the separate reactants lie too high, by tens of kJ/mol where there are none, and the levels above them are too low. The barrier can still be much higher, with so little water to carry a proton or hydrate the group that leaves. In our own tests, three new searches in place of the one, with an earlier and less thorough way of following them up, moved 102 barriers by 4 kJ/mol (6%) on average, 13 of them by over 10, and by at most 26. Converging and vibrating the structures again in a triple-zeta basis on every atom moved 21 smaller cases' barriers by 1.2 kJ/mol (1.4%) on average, and by at most 4. The forces leave out the grid's response. Adding it, on a finer grid, moved 34 structures' free energies by 0.3 kJ/mol on average (0.4% of a typical barrier), and by at most 3.", "separate_reactants": {"about": "The zero of every level is the cluster alone at 1 mol/L, and the etchant together with its waters at 1 mol/L, each in the continuum.", "cluster": {"centre": "Si2", "centre's_charge": 1.08, "centre's_neighbours": [{"atoms": "Si2–Si5", "group": "SiH₃, which leaves", "length_ang": 2.353, "bond_order": 0.93, "charge": 0.33}, {"atoms": "Si2–O1", "group": "OH", "length_ang": 1.664, "bond_order": 0.75, "charge": -0.91, "hydrogen_bonds_accepted": 0, "angle_from_the_leaving_atom": 111}, {"atoms": "Si2–O3", "group": "OH", "length_ang": 1.664, "bond_order": 0.75, "charge": -0.91, "hydrogen_bonds_accepted": 0, "angle_from_the_leaving_atom": 104}, {"atoms": "Si2–Si4", "group": "SiH₃", "length_ang": 2.353, "bond_order": 0.93, "charge": 0.33, "angle_from_the_leaving_atom": 115}], "highest_filled_eV": -9.265, "lowest_empty_eV": 0.773}, "etchant_with_its_waters": {"molecules": "F⁻", "highest_filled_eV": -10.196}}, "mechanism": "associative: the centre takes a new group, and the bond breaks afterwards", "lowest_path_found": [{"point": "the reactants' complex", "molecules": "Si₃H₈O₂ + F⁻", "free_energy_at_25_C_kJ_per_mol": {"ωB97M-V": -38.8, "PBE0-D3(BJ)": -44.8, "r²SCAN-D4": -52.1, "LC-ωPBE-D3(BJ)": -36.6, "CCSD(T)": -40.3, "ωB97M-V in C-PCM": -38.8}, "energy_without_thermal_terms_by_ωB97M-V_kJ_per_mol": -58.6, "centre": "Si2", "centre's_charge": 1.09, "centre's_neighbours": [{"atoms": "Si2–Si5", "group": "SiH₃, which leaves", "length_ang": 2.363, "bond_order": 0.9, "charge": 0.28}, {"atoms": "Si2–O1", "group": "OH", "length_ang": 1.626, "bond_order": 0.85, "charge": -0.99, "hydrogen_bonds_accepted": 0, "angle_from_the_leaving_atom": 111}, {"atoms": "Si2–O3", "group": "OH", "length_ang": 1.677, "bond_order": 0.71, "charge": -0.92, "hydrogen_bonds_accepted": 0, "angle_from_the_leaving_atom": 108}, {"atoms": "Si2–Si4", "group": "SiH₃", "length_ang": 2.352, "bond_order": 0.94, "charge": 0.33, "angle_from_the_leaving_atom": 112}]}, {"point": "saddle 1", "what": "Between the two ends of its descents, Si2–F6 forms.", "unstable_mode_per_cm": "138i", "that_mode_mostly_changes": ["Si2–F6"], "free_energy_at_25_C_kJ_per_mol": {"ωB97M-V": -24.4, "PBE0-D3(BJ)": -19.3, "r²SCAN-D4": -30.5, "LC-ωPBE-D3(BJ)": -14.8, "CCSD(T)": -20.8, "ωB97M-V in C-PCM": -24.3}, "energy_without_thermal_terms_by_ωB97M-V_kJ_per_mol": -55.5, "centre": "Si2", "centre's_charge": 1.13, "centre's_neighbours": [{"atoms": "Si2–Si5", "group": "SiH₃, which leaves", "length_ang": 2.341, "bond_order": 0.9, "charge": 0.32}, {"atoms": "Si2–O1", "group": "OH", "length_ang": 1.673, "bond_order": 0.73, "charge": -0.92, "hydrogen_bonds_accepted": 0, "angle_from_the_leaving_atom": 114}, {"atoms": "Si2–O3", "group": "OH", "length_ang": 1.673, "bond_order": 0.73, "charge": -0.92, "hydrogen_bonds_accepted": 0, "angle_from_the_leaving_atom": 114}, {"atoms": "Si2–Si4", "group": "SiH₃", "length_ang": 2.367, "bond_order": 0.9, "charge": 0.28, "angle_from_the_leaving_atom": 109}, {"atoms": "Si2–F6", "group": "F", "length_ang": 2.345, "bond_order": 0.14, "charge": -0.8, "hydrogen_bonds_accepted": 0, "angle_from_the_leaving_atom": 74}]}, {"point": "intermediate 1", "what": "an adduct", "molecules": "Si₃H₈O₂F⁻", "free_energy_at_25_C_kJ_per_mol": {"ωB97M-V": -53.9, "PBE0-D3(BJ)": -48.6, "r²SCAN-D4": -59.9, "LC-ωPBE-D3(BJ)": -39.5, "CCSD(T)": -52.6, "ωB97M-V in C-PCM": -53.3}, "energy_without_thermal_terms_by_ωB97M-V_kJ_per_mol": -85.2, "centre": "Si2", "centre's_charge": 1.27, "centre's_neighbours": [{"atoms": "Si2–Si5", "group": "SiH₃, which leaves", "length_ang": 2.378, "bond_order": 0.85, "charge": 0.24}, {"atoms": "Si2–O1", "group": "OH", "length_ang": 1.7, "bond_order": 0.68, "charge": -0.92, "hydrogen_bonds_accepted": 0, "angle_from_the_leaving_atom": 119}, {"atoms": "Si2–O3", "group": "OH", "length_ang": 1.7, "bond_order": 0.68, "charge": -0.93, "hydrogen_bonds_accepted": 0, "angle_from_the_leaving_atom": 119}, {"atoms": "Si2–Si4", "group": "SiH₃", "length_ang": 2.433, "bond_order": 0.78, "charge": 0.17, "angle_from_the_leaving_atom": 96}, {"atoms": "Si2–F6", "group": "F", "length_ang": 1.794, "bond_order": 0.41, "charge": -0.68, "hydrogen_bonds_accepted": 0, "angle_from_the_leaving_atom": 86}]}, {"point": "saddle 2", "what": "Between the two ends of its descents, Si2–Si5 breaks.", "unstable_mode_per_cm": "51i", "that_mode_mostly_changes": ["Si2–Si5"], "free_energy_at_25_C_kJ_per_mol": {"ωB97M-V": -49.6, "PBE0-D3(BJ)": -42.0, "r²SCAN-D4": -53.7, "LC-ωPBE-D3(BJ)": -22.9, "CCSD(T)": -48.2, "ωB97M-V in C-PCM": -51.4}, "energy_without_thermal_terms_by_ωB97M-V_kJ_per_mol": -72.9, "centre": "Si2", "centre's_charge": 1.59, "centre's_neighbours": [{"atoms": "Si2–Si5", "group": "SiH₃, which leaves", "length_ang": 3.594, "bond_order": 0.06, "charge": -0.31}, {"atoms": "Si2–O1", "group": "OH", "length_ang": 1.646, "bond_order": 0.74, "charge": -0.91, "hydrogen_bonds_accepted": 0, "angle_from_the_leaving_atom": 80}, {"atoms": "Si2–O3", "group": "OH", "length_ang": 1.641, "bond_order": 0.75, "charge": -0.94, "hydrogen_bonds_accepted": 0, "angle_from_the_leaving_atom": 67}, {"atoms": "Si2–Si4", "group": "SiH₃", "length_ang": 2.34, "bond_order": 0.9, "charge": 0.28, "angle_from_the_leaving_atom": 78}, {"atoms": "Si2–F6", "group": "F", "length_ang": 1.623, "bond_order": 0.61, "charge": -0.59, "hydrogen_bonds_accepted": 0, "angle_from_the_leaving_atom": 170}]}, {"point": "intermediate 2", "what": "an intermediate with the bond broken and a new group on the centre", "molecules": "Si₂H₅O₂F + SiH₃⁻", "free_energy_at_25_C_kJ_per_mol": {"ωB97M-V": -58.6, "PBE0-D3(BJ)": -52.2, "r²SCAN-D4": -65.8, "LC-ωPBE-D3(BJ)": -33.0, "CCSD(T)": -57.6, "ωB97M-V in C-PCM": -60.7}, "energy_without_thermal_terms_by_ωB97M-V_kJ_per_mol": -74.7, "centre": "Si2", "centre's_charge": 1.59, "centre's_neighbours": [{"atoms": "Si2–Si5", "group": "SiH₃, which leaves", "length_ang": 4.104, "bond_order": 0, "charge": -0.26}, {"atoms": "Si2–O1", "group": "OH", "length_ang": 1.62, "bond_order": 0.82, "charge": -0.95, "hydrogen_bonds_accepted": 0, "angle_from_the_leaving_atom": 47}, {"atoms": "Si2–O3", "group": "OH", "length_ang": 1.644, "bond_order": 0.75, "charge": -0.91, "hydrogen_bonds_accepted": 0, "angle_from_the_leaving_atom": 143}, {"atoms": "Si2–Si4", "group": "SiH₃", "length_ang": 2.34, "bond_order": 0.9, "charge": 0.28, "angle_from_the_leaving_atom": 71}, {"atoms": "Si2–F6", "group": "F", "length_ang": 1.634, "bond_order": 0.59, "charge": -0.6, "hydrogen_bonds_accepted": 0, "angle_from_the_leaving_atom": 107}], "imaginary_modes_counted_as_real_per_cm": ["18i"]}, {"point": "saddle 3", "what": "Between the two ends of its descents, H8 moves from O3 to Si5.", "unstable_mode_per_cm": "994i", "that_mode_mostly_changes": ["O3–H8", "Si5–H8"], "free_energy_at_25_C_kJ_per_mol": {"ωB97M-V": -53.9, "PBE0-D3(BJ)": -51.0, "r²SCAN-D4": -69.0, "LC-ωPBE-D3(BJ)": -31.8, "CCSD(T)": -52.2, "ωB97M-V in C-PCM": -54.0}, "energy_without_thermal_terms_by_ωB97M-V_kJ_per_mol": -63.2, "centre": "Si2", "centre's_charge": 1.59, "centre's_neighbours": [{"atoms": "Si2–Si5", "group": "SiH₃, which leaves", "length_ang": 4.072, "bond_order": 0, "charge": -0.08}, {"atoms": "Si2–O1", "group": "OH", "length_ang": 1.653, "bond_order": 0.73, "charge": -0.92, "hydrogen_bonds_accepted": 0, "angle_from_the_leaving_atom": 135}, {"atoms": "Si2–O3", "group": "OH", "length_ang": 1.601, "bond_order": 0.9, "charge": -1.01, "hydrogen_bonds_accepted": 0, "angle_from_the_leaving_atom": 42}, {"atoms": "Si2–Si4", "group": "SiH₃", "length_ang": 2.343, "bond_order": 0.89, "charge": 0.26, "angle_from_the_leaving_atom": 73}, {"atoms": "Si2–F6", "group": "F", "length_ang": 1.641, "bond_order": 0.58, "charge": -0.61, "hydrogen_bonds_accepted": 0, "angle_from_the_leaving_atom": 116}], "other_changing_bonds": [{"atoms": "O3–H8", "length_ang": 1.179, "bond_order": 0.44}, {"atoms": "Si5–H8", "length_ang": 1.904, "bond_order": 0.47}], "other_imaginary_modes_counted_as_real_per_cm": ["19i"]}, {"point": "the products' complex", "molecules": "Si₂H₄O₂F⁻ + SiH₄", "free_energy_at_25_C_kJ_per_mol": {"ωB97M-V": -145.0, "PBE0-D3(BJ)": -123.3, "r²SCAN-D4": -145.9, "LC-ωPBE-D3(BJ)": -122.6, "CCSD(T)": -146.9, "ωB97M-V in C-PCM": -130.6}, "energy_without_thermal_terms_by_ωB97M-V_kJ_per_mol": -163.3, "centre": "Si2", "centre's_charge": 1.56, "centre's_neighbours": [{"atoms": "Si2–Si5", "group": "SiH₄, which leaves", "length_ang": 4.236, "bond_order": 0, "charge": 0.57}, {"atoms": "Si2–O1", "group": "O", "length_ang": 1.567, "bond_order": 1.12, "charge": -1.2, "hydrogen_bonds_accepted": 0}, {"atoms": "Si2–O3", "group": "OH", "length_ang": 1.674, "bond_order": 0.67, "charge": -0.94, "hydrogen_bonds_accepted": 0}, {"atoms": "Si2–Si4", "group": "SiH₃", "length_ang": 2.35, "bond_order": 0.85, "charge": 0.22}, {"atoms": "Si2–F6", "group": "F", "length_ang": 1.652, "bond_order": 0.55, "charge": -0.62, "hydrogen_bonds_accepted": 0}]}], "barrier": {"at_25_C_kJ_per_mol": {"ωB97M-V": 14.4, "PBE0-D3(BJ)": 25.5, "r²SCAN-D4": 21.7, "LC-ωPBE-D3(BJ)": 21.8, "CCSD(T)": 19.5, "ωB97M-V in C-PCM": 14.4}, "range_over_the_methods_kJ_per_mol": 11.1, "that_range_as_percent_of_ωB97M-V's_barrier": 77, "by_ωB97M-V_it_runs": "from the reactants' complex to saddle 1", "its_parts_by_ωB97M-V_kJ_per_mol": {"energy_in_a_vacuum": -39.6, "the_continuum": 42.7, "zero_point_energy": 6.9, "thermal_enthalpy": -2.8, "minus_T_times_entropy": 7.3}, "the_same_rise_by_the_structures'_B3LYP-D4_kJ_per_mol": 32.1}, "rates": [{"celsius": 25, "barrier_by_ωB97M-V_kJ_per_mol": 14.4, "log10_of_the_rate_per_second_with_1_mol_per_L_of_etchant": {"ωB97M-V": 10.3, "PBE0-D3(BJ)": 8.3, "r²SCAN-D4": 9.0, "LC-ωPBE-D3(BJ)": 9.0, "CCSD(T)": 9.4, "ωB97M-V in C-PCM": 10.3}, "log10_of_the_dilute_rate_constant_from_the_separate_reactants_by_ωB97M-V_L_per_mol_s": "so high that the reactants' meeting would limit it"}, {"celsius": 80, "barrier_by_ωB97M-V_kJ_per_mol": 15.3, "log10_of_the_rate_per_second_with_1_mol_per_L_of_etchant": {"ωB97M-V": 10.6, "PBE0-D3(BJ)": 9.0, "r²SCAN-D4": 9.5, "LC-ωPBE-D3(BJ)": 9.5, "CCSD(T)": 9.9, "ωB97M-V in C-PCM": 10.6}}], "net_reaction": {"about": "That bond's reaction with the neutral reagent, between separate molecules in the continuum with no explicit water, each at 1 mol/L but for water, which is pure. Against eight measured equilibria, ωB97M-V's net reactions are 28 kJ/mol (109%) too favourable for the four in which HF replaces a borate's OH, and 6 (47%) off on average for the rest. Against the NBS tables (Wagman et al., J. Phys. Chem. Ref. Data 11, Suppl. 2, 1982), ωB97M-V in SMD hydrates a lone HF 14 kJ/mol (43%) too weakly, and a water 4 kJ/mol (16%) too strongly, which by itself makes the side with HF too high.", "smiles": "F + O[Si](O)([SiH3])[SiH3] >> O[Si](O)(F)[SiH3] + [SiH4]", "free_energy_at_25_C_kJ_per_mol": {"ωB97M-V": -163.4, "PBE0-D3(BJ)": -140.1, "r²SCAN-D4": -158.7, "LC-ωPBE-D3(BJ)": -147.7, "CCSD(T)": -158.3, "ωB97M-V in C-PCM": -165.0}, "energy_without_thermal_terms_by_ωB97M-V_kJ_per_mol": -156.4}, "starts_in_the_search": 13594, "series": ["Si–SiH₃, with OH or SiH₃ on the centre, in which what changes is the number of SiH₃ groups on the centre", "Si(SiH₃)–SiH₃, with H or OH on the centre, in which what changes is the number of OH groups on the centre", "Si(SiH₃)–SiH₃, with OH or F on the centre, in which what changes is the number of F groups on the centre", "M(OH)₂ with two M′H₃ groups, one of which leaves, in which what changes is the elements M and M′", "Si(SiH₃)(OH)₂–SiH₃ with each etchant"], "structures_ang": {"the separate cluster": ["O -1.272 -1.494 0.429", "Si -0.250 -0.180 0.429", "O -0.117 0.490 1.946", "Si -1.259 1.321 -1.077", "Si 1.951 -0.820 -0.104", "H -1.014 -2.288 0.924", "H -0.899 0.903 2.347", "H -2.605 1.724 -0.587", "H -0.422 2.542 -1.217", "H -1.409 0.693 -2.417", "H 2.867 0.349 -0.034", "H 1.998 -1.378 -1.482", "H 2.433 -1.861 0.844"], "the reactants' complex": ["O -0.485 0.908 -1.527", "Si -0.412 0.309 -0.017", "O -1.909 0.242 0.735", "Si 0.803 1.788 1.349", "Si 0.508 -1.868 -0.026", "F -0.751 -0.504 -3.425", "H -0.609 0.251 -2.392", "H -2.554 -0.403 0.403", "H 2.202 1.923 0.858", "H 0.189 3.146 1.357", "H 0.862 1.303 2.756", "H 1.805 -1.906 -0.757", "H -0.409 -2.848 -0.675", "H 0.762 -2.344 1.363"], "saddle 1": ["O 0.509 0.935 -1.694", "Si 0.336 -0.098 -0.389", "O 1.216 -1.520 -0.462", "Si 1.540 1.083 1.272", "Si -1.874 -0.374 0.332", "F -0.762 -1.270 -2.098", "H 0.021 0.529 -2.436", "H 0.775 -2.087 -1.122", "H 2.972 1.329 0.927", "H 0.930 2.418 1.542", "H 1.535 0.350 2.573", "H -2.244 -1.810 0.460", "H -2.845 0.283 -0.585", "H -2.111 0.232 1.680"], "intermediate 1": ["O 0.253 1.105 1.748", "Si -0.489 0.330 0.428", "O -1.882 -0.621 0.641", "Si 0.915 -1.625 0.780", "Si 0.274 0.790 -1.777", "F -1.541 1.768 0.216", "H -0.062 2.013 1.881", "H -2.704 -0.123 0.506", "H 0.673 -2.722 -0.219", "H 0.810 -2.319 2.110", "H 2.383 -1.338 0.639", "H -0.835 0.802 -2.780", "H 0.930 2.130 -1.881", "H 1.276 -0.192 -2.292"], "saddle 2": ["O 1.314 0.298 -1.708", "Si 1.410 0.690 -0.112", "O 0.582 2.048 0.292", "Si 0.994 -1.136 1.292", "Si -2.149 0.284 -0.414", "F 2.962 1.144 0.027", "H 0.451 -0.019 -2.023", "H -0.393 1.814 0.265", "H 0.058 -2.076 0.627", "H 2.258 -1.866 1.590", "H 0.402 -0.675 2.573", "H -3.388 0.880 -1.075", "H -1.661 -0.511 -1.632", "H -2.839 -0.875 0.296"], "intermediate 2": ["O -1.787 0.373 0.204", "Si -0.616 1.471 0.427", "O -1.186 2.864 -0.236", "Si 1.490 0.822 -0.359", "Si -0.557 -2.603 -0.062", "F -0.449 1.761 2.026", "H -1.464 -0.610 0.126", "H -0.657 3.673 -0.156", "H 1.386 0.383 -1.773", "H 2.428 1.975 -0.286", "H 2.033 -0.289 0.462", "H 0.293 -3.127 1.092", "H 0.466 -2.825 -1.172", "H -1.379 -3.868 -0.293"], "saddle 3": ["O 0.232 -2.613 1.517", "Si -0.436 -1.503 0.490", "O -1.053 -0.312 1.363", "Si 1.058 -0.822 -1.182", "Si -0.602 2.563 0.347", "F -1.633 -2.307 -0.294", "H 0.604 -3.424 1.137", "H -0.892 0.792 0.980", "H 2.082 0.096 -0.618", "H 0.341 -0.120 -2.277", "H 1.756 -2.002 -1.763", "H -1.701 3.592 0.522", "H -0.328 2.724 -1.135", "H 0.573 3.337 0.914"], "the products' complex": ["O 1.154 1.429 -1.108", "Si -0.217 1.731 -0.413", "O -0.182 1.944 1.247", "Si -1.929 0.209 -0.941", "Si 1.736 -1.861 0.696", "F -0.843 3.203 -0.828", "H 1.163 -2.101 -0.650", "H 0.313 1.277 1.748", "H -1.646 -1.136 -0.365", "H -3.262 0.631 -0.423", "H -2.070 0.031 -2.414", "H 3.053 -1.190 0.571", "H 0.817 -1.007 1.488", "H 1.914 -3.160 1.393"]}, "run_times": ["search by a learned potential (OrbMol-v2) plus a model of solvation, 2 runs (13 to 14 atoms): 25 to 810 s each on 16 vCPUs (AMD EPYC, Intel Xeon).", "convergence of saddles, with the descents to their ends, by B3LYP-D4 in C-PCM water, in PySCF, 3 runs (14 atoms): 191 to 388 s each on 4 vCPUs (AMD EPYC, Intel Xeon).", "relaxation of the lowest candidates by B3LYP-D4 in C-PCM water, in PySCF, 9 runs (1 to 14 atoms): 10 to 226 s each on 4 vCPUs (AMD EPYC, Intel Xeon).", "vibrations by B3LYP-D4 in C-PCM water, in PySCF, 7 runs (14 atoms): 119 to 163 s each on 16 vCPUs (AMD EPYC, Intel Xeon).", "vibrations by B3LYP-D4 in C-PCM water, in PySCF, 4 runs (2 to 13 atoms): 7 to 368 s each on 4 vCPUs (AMD EPYC).", "search by a learned potential (OrbMol-v2) plus a model of solvation, 3 runs (2 to 10 atoms): 11 to 263 s each on 4 vCPUs (AMD EPYC).", "def2-TZVPD single points in PySCF, in four functionals in SMD water, and in ωB97M-V also in C-PCM and a vacuum, 12 runs (1 to 14 atoms): 8 to 631 s each on 4 vCPUs (AMD EPYC, Intel Xeon)."]}